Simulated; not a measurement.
{"material": "amorphous SiO₂/largely crystalline HfO₂ with an oxide layer of 75% Ga and 25% Be", "family": "dipole layers between amorphous silica and largely crystalline hafnia", "design": {"dopant": "Be", "codopant": "Ga", "share": 75}, "added_cations_1e14_per_cm2": {"Be": 1.81, "Ga": 5.44}, "method": "Learned potentials made this structure. NEP89 quenched the two films, and PET-MAD relaxed them, and then, with every mass set to 25 u, melted the middle of the stack at 5000 K, held it at 3200 K for 4.5 ps, cooled it to 1400 K in 9 ps and then to 100 K, and relaxed it. r²SCAN at 500 eV (PAW, Γ point, dipole correction) then relaxed it for up to 12 steps, towards 0.12 eV/Å. Atoms tagged 0 stayed where the potentials put them, and those tagged 2 moved as one body. The undoped stacks' and crystalline oxides' values were calculated beforehand in the DFT code, with the same PAW files. A threshold shift is the vacuum step of a blank, which is the same stack with a layer of HfO₂, less this stack's.", "check_against_measurements": "This method missed its check: for six elements, differences between mean shifts were 0.32 V off, where 0.25 was allowed and predicting no change gives 0.44. That supports a large change's direction, and not its size. The other quantities are unchecked. No measured shift was compared for Be. No measured shift was compared for Ga.", "limits": "There is no silicon channel, gate metal or fixed charge, and the layer was put at the interface by hand. The potentials have no explicit long-range electrostatics. PET-MAD's energies favour large dipoles more than r²SCAN's do, so it probably exaggerates differences between layers. The slab's free faces can set its gap. The melt's height is fixed by an assumed volume for each oxide, which the added thickness mostly repeats.", "note": "This is one small glass. Its step scatters from glass to glass by 0.6 to 1.2 V, depending on the layer, so only the mean of many is a prediction. A state's shares are as the DFT code divides it among the atoms, and another division would give other shares.", "zero_of_the_shifts": "The blank only adds HfO₂ to HfO₂, which should shift nothing, yet its vacuum step lies 0.26 ± 0.05 V from that of the stack with no layer, for an unknown cause. So the zero of these shifts is unsure by about that much, and those from the blank were mostly more negative than the measured ones.", "threshold_shift_of_all_cells_V": {"mean": 0.163, "standard_error": 0.08, "cells": 128, "mean_from_the_stack_with_no_layer": 0.428}, "r2SCAN": {"vacuum_step_hafnia_less_silica_eV": 0.829, "slab_gap_eV": 2.693, "highest_filled_state_shares": {"O": 0.94, "Si": 0.0, "Hf": 0.05, "Ga": 0.0, "Be": 0.0}, "lowest_empty_state_shares": {"O": 0.62, "Si": 0.37, "Hf": 0.0, "Ga": 0.01, "Be": 0.01}, "threshold_shift_V": -2.199, "largest_force_left_eV_per_angstrom": 0.097, "dopants": {"Be": {"effective_coordination_number": 2.47, "oxygen_bond_angstrom": 1.49, "share_of_its_oxygens_on_Si": 0.4, "share_of_its_oxygens_on_Hf": 0.8}, "Ga": {"effective_coordination_number": 4.52, "oxygen_bond_angstrom": 1.894, "share_of_its_oxygens_on_Si": 0.28, "share_of_its_oxygens_on_Hf": 0.61}}, "Si_O_Si_bridges": 43, "oxygens_on_one_Si": 9, "O_O_bonds": 0}, "structure_from_the_learned_potentials": {"cell_angstrom": [10.5, 10.5, 28.0], "elements": "O O Si O O O O Si Si O O Si O O O Si O O Si Si Si O O Si O O O Si O O Si Si O O O O O Si Si O O O Si Si O O Si O O Si O O O O O O O O O Si O Si Si O O O O Si Si O O Si Hf O O O Hf Hf O O O Hf O Hf O Hf Hf O O Hf Hf O O O O Hf O O O O Hf Hf O Hf Hf O O O O O O O O O Hf Hf Hf Hf O O O O O Hf O O Hf O O O O Hf O O O Hf Hf O O O Hf O O O O O O Ga O O Be O O Ga O Ga O Ga O Ga Be Ga O", "tags": "1000101110101100011011011111001100111011010100010001010111100101000010001122121211112122222221222112121221121122111212221221111111121222112212211111111111111111111", "positions_angstrom": [[9.702, 3.084, 9.929], [0.514, 7.755, 7.85], [7.578, 5.099, 5.888], [5.448, 2.96, 7.242], [10.273, 0.803, 11.082], [6.96, 9.418, 5.671], [9.241, 7.288, 11.785], [8.756, 3.549, 11.187], [2.44, 0.598, 9.228], [1.35, 4.02, 5.304], [9.909, 9.505, 15.093], [0.034, 3.964, 6.288], [1.255, 1.651, 9.041], [1.208, 9.838, 12.896], [3.249, 5.728, 5.534], [6.077, 6.374, 8.142], [7.47, 6.648, 5.314], [9.69, 6.27, 9.353], [10.246, 1.588, 9.684], [3.808, 7.034, 6.298], [5.925, 3.338, 10.584], [7.364, 4.086, 10.514], [5.039, 7.69, 5.469], [5.732, 4.431, 13.243], [3.819, 6.547, 11.134], [5.132, 9.998, 10.203], [6.262, 1.841, 10.058], [5.432, 6.715, 11.223], [6.71, 7.757, 7.575], [0.316, 5.029, 7.48], [5.666, 0.641, 9.268], [9.343, 0.918, 12.464], [4.504, 6.445, 7.672], [2.979, 3.756, 7.375], [7.028, 4.133, 14.145], [2.602, 0.325, 10.779], [9.502, 4.675, 12.06], [4.164, 3.02, 8.199], [10.184, 6.075, 12.511], [5.933, 0.21, 12.746], [4.05, 3.232, 5.051], [1.886, 6.092, 9.406], [5.555, 2.891, 5.636], [5.237, 9.601, 11.864], [9.461, 0.794, 8.482], [3.743, 1.508, 8.608], [9.966, 0.881, 6.953], [3.76, 9.298, 12.437], [0.534, 10.145, 6.64], [2.902, 4.169, 5.784], [2.411, 9.718, 8.379], [6.122, 6.412, 9.757], [6.595, 4.036, 5.124], [6.052, 5.75, 12.327], [0.008, 2.388, 6.676], [8.016, 7.24, 17.36], [5.972, 8.174, 11.688], [1.888, 8.306, 10.854], [1.23, 6.054, 11.973], [0.559, 6.25, 8.491], [9.084, 4.483, 5.722], [2.293, 9.568, 11.799], [1.488, 8.949, 7.294], [4.711, 3.779, 9.543], [8.576, 0.774, 6.142], [6.12, 1.372, 5.461], [6.996, 5.216, 7.424], [7.029, 0.372, 6.397], [2.225, 6.72, 10.878], [2.605, 8.134, 6.408], [6.599, 0.377, 8.021], [6.583, 7.89, 5.951], [1.51, 2.014, 17.547], [0.165, 9.291, 18.615], [6.486, 5.507, 22.941], [1.567, 0.259, 21.135], [4.445, 3.476, 18.808], [2.678, 9.006, 21.416], [7.955, 10.234, 17.098], [9.344, 3.757, 20.936], [4.397, 4.612, 14.069], [1.617, 5.568, 17.611], [5.467, 6.878, 16.79], [9.55, 3.708, 18.794], [4.044, 2.009, 22.905], [1.776, 8.906, 17.458], [0.092, 0.256, 22.522], [4.097, 0.26, 20.941], [9.292, 2.009, 22.896], [2.681, 2.009, 21.425], [7.928, 5.506, 21.413], [9.291, 5.512, 22.892], [6.488, 9.002, 22.941], [3.133, 7.41, 17.291], [1.235, 2.007, 22.949], [5.343, 0.253, 22.526], [4.094, 3.756, 20.941], [8.291, 4.024, 17.05], [4.502, 1.884, 14.99], [6.813, 3.754, 21.134], [4.378, 7.254, 18.876], [5.341, 7.254, 22.519], [0.228, 1.994, 19.124], [5.342, 3.755, 22.526], [7.93, 2.006, 21.418], [8.082, 5.425, 19.288], [5.412, 5.418, 18.971], [1.564, 3.757, 21.135], [0.641, 3.823, 17.308], [2.955, 8.906, 19.302], [9.342, 7.256, 20.93], [6.814, 0.255, 21.131], [10.16, 1.072, 16.957], [5.444, 9.014, 18.469], [9.213, 0.357, 18.762], [0.089, 3.757, 22.524], [6.663, 8.76, 16.664], [2.678, 5.508, 21.419], [1.234, 5.509, 22.943], [9.346, 0.26, 20.934], [7.31, 8.394, 14.812], [4.092, 7.254, 20.935], [6.487, 2.003, 22.945], [4.377, 0.234, 18.942], [8.208, 2.071, 19.285], [8.27, 9.02, 19.383], [8.927, 8.386, 13.777], [5.488, 1.822, 18.709], [3.249, 3.144, 17.218], [0.04, 5.568, 19.018], [2.933, 0.281, 17.535], [0.089, 7.256, 22.516], [5.201, 9.996, 15.72], [1.561, 7.257, 21.124], [4.044, 9.005, 22.891], [7.928, 9.006, 21.411], [6.938, 5.508, 17.639], [2.189, 9.441, 15.527], [6.812, 7.256, 21.124], [1.236, 9.004, 22.941], [9.526, 7.427, 18.759], [9.293, 9.007, 22.886], [4.042, 5.509, 22.896], [2.878, 5.556, 19.198], [5.709, 3.949, 16.727], [8.617, 9.992, 12.605], [3.077, 5.352, 16.095], [7.204, 3.273, 15.74], [10.03, 1.28, 13.903], [2.956, 2.026, 19.358], [3.994, 6.535, 16.3], [0.556, 7.249, 17.235], [5.42, 3.28, 12.089], [4.062, 3.735, 15.625], [7.452, 1.538, 15.14], [5.889, 0.758, 14.481], [1.858, 1.476, 15.462], [8.971, 0.555, 15.662], [8.422, 2.228, 12.068], [3.451, 0.429, 15.686], [9.078, 7.04, 10.367], [0.948, 0.089, 14.556], [9.99, 6.616, 13.994]]}, "structure_after_r2SCAN": {"cell_angstrom": [10.5, 10.5, 28.0], "elements": "O O Si O O O O Si Si O O Si O O O Si O O Si Si Si O O Si O O O Si O O Si Si O O O O O Si Si O O O Si Si O O Si O O Si O O O O O O O O O Si O Si Si O O O O Si Si O O Si Hf O O O Hf Hf O O O Hf O Hf O Hf Hf O O Hf Hf O O O O Hf O O O O Hf Hf O Hf Hf O O O O O O O O O Hf Hf Hf Hf O O O O O Hf O O Hf O O O O Hf O O O Hf Hf O O O Hf O O O O O O Ga O O Be O O Ga O Ga O Ga O Ga Be Ga O", "tags": "1000101110101100011011011111001100111011010100010001010111100101000010001122121211112122222221222112121221121122111212221221111111121222112212211111111111111111111", "positions_angstrom": [[9.691, 3.055, 9.936], [0.514, 7.755, 7.85], [7.578, 5.099, 5.888], [5.448, 2.96, 7.242], [10.224, 0.734, 11.063], [6.96, 9.418, 5.671], [9.181, 7.179, 11.784], [8.727, 3.48, 11.196], [2.442, 0.595, 9.241], [1.35, 4.02, 5.304], [9.766, 9.386, 15.023], [0.034, 3.964, 6.288], [1.25, 1.639, 9.055], [1.153, 9.78, 12.854], [3.249, 5.728, 5.534], [6.077, 6.374, 8.142], [7.47, 6.648, 5.314], [9.668, 6.264, 9.309], [10.24, 1.562, 9.7], [3.808, 7.034, 6.298], [5.912, 3.312, 10.58], [7.353, 4.051, 10.508], [5.039, 7.69, 5.469], [5.659, 4.377, 13.223], [3.788, 6.499, 11.12], [5.103, 9.948, 10.167], [6.234, 1.816, 10.048], [5.398, 6.673, 11.217], [6.71, 7.757, 7.575], [0.316, 5.029, 7.48], [5.663, 0.604, 9.275], [9.246, 0.807, 12.424], [4.504, 6.445, 7.672], [2.979, 3.756, 7.375], [6.963, 4.072, 14.098], [2.59, 0.298, 10.785], [9.496, 4.581, 12.076], [4.164, 3.02, 8.199], [10.147, 5.998, 12.53], [5.868, 0.187, 12.696], [4.05, 3.232, 5.051], [1.874, 6.061, 9.4], [5.555, 2.891, 5.636], [5.197, 9.549, 11.842], [9.461, 0.794, 8.482], [3.743, 1.508, 8.608], [9.966, 0.881, 6.953], [3.724, 9.221, 12.404], [0.534, 10.145, 6.64], [2.902, 4.169, 5.784], [2.411, 9.718, 8.379], [6.109, 6.386, 9.749], [6.595, 4.036, 5.124], [6.006, 5.693, 12.306], [0.008, 2.388, 6.676], [7.835, 7.113, 17.274], [5.945, 8.131, 11.661], [1.866, 8.274, 10.812], [1.188, 6.024, 11.959], [0.559, 6.25, 8.491], [9.084, 4.483, 5.722], [2.258, 9.524, 11.785], [1.488, 8.949, 7.294], [4.714, 3.781, 9.53], [8.576, 0.774, 6.142], [6.12, 1.372, 5.461], [6.996, 5.216, 7.424], [7.029, 0.372, 6.397], [2.198, 6.689, 10.878], [2.605, 8.134, 6.408], [6.599, 0.377, 8.021], [6.583, 7.89, 5.951], [1.353, 1.896, 17.479], [-0.012, 9.145, 18.571], [6.289, 5.369, 22.865], [1.37, 0.121, 21.059], [4.253, 3.362, 18.759], [2.481, 8.868, 21.34], [7.795, 10.096, 17.006], [9.147, 3.619, 20.86], [4.306, 4.538, 14.012], [1.424, 5.439, 17.532], [5.288, 6.748, 16.686], [9.381, 3.569, 18.73], [3.847, 1.871, 22.829], [1.594, 8.782, 17.4], [-0.106, 0.118, 22.446], [3.9, 0.122, 20.865], [9.095, 1.87, 22.82], [2.484, 1.871, 21.349], [7.731, 5.368, 21.337], [9.094, 5.374, 22.816], [6.29, 8.864, 22.865], [2.948, 7.284, 17.212], [1.038, 1.869, 22.873], [5.145, 0.115, 22.45], [3.897, 3.618, 20.865], [8.146, 3.912, 16.987], [4.343, 1.783, 14.914], [6.616, 3.616, 21.058], [4.186, 7.122, 18.811], [5.144, 7.116, 22.443], [0.055, 1.867, 19.049], [5.145, 3.617, 22.45], [7.733, 1.868, 21.342], [7.9, 5.307, 19.207], [5.229, 5.294, 18.882], [1.367, 3.619, 21.059], [0.467, 3.686, 17.23], [2.765, 8.775, 19.222], [9.144, 7.118, 20.854], [6.617, 0.117, 21.055], [10.041, 0.894, 16.889], [5.252, 8.884, 18.379], [9.046, 0.212, 18.701], [-0.108, 3.619, 22.448], [6.485, 8.622, 16.61], [2.481, 5.37, 21.343], [1.036, 5.371, 22.867], [9.148, 0.122, 20.858], [7.149, 8.296, 14.728], [3.895, 7.116, 20.859], [6.29, 1.865, 22.869], [4.202, 0.116, 18.879], [8.033, 1.928, 19.192], [8.075, 8.882, 19.292], [8.782, 8.269, 13.743], [5.295, 1.709, 18.642], [3.094, 3.025, 17.144], [-0.128, 5.432, 18.945], [2.786, 0.149, 17.46], [-0.108, 7.118, 22.44], [5.05, 9.89, 15.637], [1.364, 7.119, 21.048], [3.847, 8.866, 22.815], [7.731, 8.867, 21.335], [6.764, 5.385, 17.565], [2.038, 9.316, 15.463], [6.615, 7.118, 21.048], [1.039, 8.865, 22.865], [9.343, 7.29, 18.693], [9.096, 8.869, 22.81], [3.845, 5.371, 22.82], [2.697, 5.415, 19.11], [5.569, 3.827, 16.622], [8.535, 9.872, 12.515], [2.898, 5.225, 15.999], [7.084, 3.17, 15.676], [9.9, 1.167, 13.863], [2.77, 1.893, 19.278], [3.806, 6.414, 16.226], [0.372, 7.126, 17.173], [5.372, 3.229, 12.062], [3.912, 3.635, 15.558], [7.328, 1.441, 15.068], [5.751, 0.676, 14.455], [1.722, 1.366, 15.395], [8.815, 0.425, 15.616], [8.349, 2.137, 12.012], [3.305, 0.31, 15.624], [9.024, 6.936, 10.369], [0.808, -0.02, 14.528], [9.918, 6.532, 14.006]]}, "run_times": ["melt and quench of 2 cells with the learned potential PET-MAD, 64 runs (163 atoms): 2,956 to 6,486 s each on 4 vCPUs (AMD EPYC).", "r²SCAN relaxation, 128 runs (163 atoms): 114 to 1,093 s each on 16 vCPUs (AMD EPYC, Intel Xeon).", "HSE06 single point, 4 runs (163 atoms): 380 to 1,127 s each on 16 vCPUs (AMD EPYC, Intel Xeon)."]}